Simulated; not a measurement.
{"formula": "HgTe", "space_group": "F-43m", "property": "the elastic constants, and the bulk, shear and Young's moduli", "method": {"name": "small strains, starting from the crystal as relaxed in r²SCAN", "program": "VASP 6.6.1", "run_in": "r²SCAN", "as_run": ["VASP strained the relaxed crystal, in r²SCAN."], "in_general": "The cell is strained slightly along each independent direction, its atoms are relaxed, and the elastic constants are read from the stresses, in the ground state's own method and magnetic order. The moduli are Hill's means for a dense polycrystal at 0 K. They say how a perfect crystal gives at first, and nothing of when it yields or breaks. Our DFT code, VASP or ABINIT gives the forces and stresses, and our own scripts fit the constants to them. Outside our DFT code they also relax the atoms, and they correct VASP's stress for its cutoff."}, "notes": ["VASP strained the relaxed crystal, in r²SCAN."], "values": {"bulk_modulus_in_GPa": 40, "shear_modulus_in_GPa": 14, "Young's_modulus_in_GPa": 37}, "structure": {"cell": {"a": 6.568}, "sites": [["Hg", "4a", 0, 0, 0], ["Te", "4c", 0.25, 0.25, 0.25]], "relaxed_in": "r²SCAN", "starting_structure": "a measured one from the Crystallography Open Database"}, "notes_on_the_results": {"notes": ["Elastic constants in GPa (atoms relaxed under strains of about 2%): C₁₁ = 50.5, C₁₂ = 35.0, C₄₄ = 20.6.", "A polycrystal, by Hill's mean: bulk modulus 40.2 GPa, shear modulus 13.9 GPa, Young's modulus 37.4 GPa, Poisson's ratio 0.34."]}, "run_times": {"this_calculation": ["The learned potential PET-OMat, finite-difference Hessian to precondition DFT's relaxation, 2 runs (2 atoms): 9 to 10 s each on 4 vCPUs (AMD EPYC).", "VASP, r²SCAN relaxation in a fixed cell for the elastic constants, 2 runs (2 atoms, 18×18×18 k-mesh, 3 steps): 12 to 13 min each on 16 vCPUs (AMD EPYC).", "Together these used 6.7 vCPU-hours."]}}